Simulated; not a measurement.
{"formula": "C12H10N2O7S2Zn2", "space_group": "P-1", "property": "point defect", "of": {"defect": "H vacancy", "site_is_one_of": [["H", "2i", 0.0073, 0.348, 0.9266], ["H", "2i", 0.086, 0.8597, 0.67], ["H", "2i", 0.105, 0.2203, 0.4996], ["H", "2i", 0.157, 0.6447, 0.8389], ["H", "2i", 0.1593, 0.0465, 0.5364], ["H", "2i", 0.2397, 0.2068, 0.766], ["H", "2i", 0.3149, 0.4675, 0.995], ["H", "2i", 0.3611, 0.2695, 0.1883], ["H", "2i", 0.4731, 0.9836, 0.7251], ["H", "2i", 0.4893, 0.564, 0.2221]]}, "method": {"name": "r²SCAN+rVV10 supercell at one k-point, searched from several starting structures in PBEsol, corrected for its size, and set against HSE06's band edges", "program": "VASP 6.6.1, with our DFT code for the band edges and the permittivity, and pydefect 0.10.1 for the correction"}, "notes": ["The remaining notes are on the crystal's structure and ground state.", "The gap in r²SCAN+rVV10 is typically 20 to 30% too narrow, by our tests."], "caution": "Some of these results are doubtful; see the notes after them.", "values": {"stable_charges": null, "transition_levels": null, "formation_energy_with_fermi_level_at_valence_band_top_eV": null, "formation_energy_with_fermi_level_in_mid_gap_eV": null}, "structure": {"cell": {"a": 7.886, "b": 9.309, "c": 10.026, "alpha": 82.46, "beta": 82.1, "gamma": 76.29}, "sites": [["N", "2i", 0.1019, 0.0159, 0.2019], ["N", "2i", 0.3464, 0.7691, 0.1546], ["H", "2i", 0.0073, 0.348, 0.9266], ["H", "2i", 0.086, 0.8597, 0.67], ["H", "2i", 0.105, 0.2203, 0.4996], ["H", "2i", 0.157, 0.6447, 0.8389], ["H", "2i", 0.1593, 0.0465, 0.5364], ["H", "2i", 0.2397, 0.2068, 0.766], ["H", "2i", 0.3149, 0.4675, 0.995], ["H", "2i", 0.3611, 0.2695, 0.1883], ["H", "2i", 0.4731, 0.9836, 0.7251], ["H", "2i", 0.4893, 0.564, 0.2221], ["Zn", "2i", 0.1746, 0.8233, 0.3321], ["Zn", "2i", 0.2622, 0.4959, 0.5548], ["C", "2i", 0.0184, 0.8625, 0.7715], ["C", "2i", 0.0318, 0.2548, 0.0038], ["C", "2i", 0.0578, 0.7404, 0.8686], ["C", "2i", 0.1608, 0.1271, 0.9726], ["C", "2i", 0.1908, 0.0097, 0.0766], ["C", "2i", 0.2641, 0.1149, 0.8443], ["C", "2i", 0.3231, 0.8786, 0.0521], ["C", "2i", 0.3922, 0.9914, 0.8218], ["C", "2i", 0.4177, 0.368, 0.9852], ["C", "2i", 0.4247, 0.8701, 0.9248], ["C", "2i", 0.4428, 0.2589, 0.0921], ["C", "2i", 0.4733, 0.649, 0.1369], ["O", "2i", 0.0785, 0.1375, 0.5641], ["O", "2i", 0.0816, 0.4496, 0.6969], ["O", "2i", 0.165, 0.3508, 0.375], ["O", "2i", 0.1747, 0.6037, 0.3865], ["O", "2i", 0.2953, 0.8755, 0.4724], ["O", "2i", 0.3525, 0.6474, 0.6294], ["O", "2i", 0.4497, 0.3188, 0.5748], ["S", "2i", 0.1179, 0.4987, 0.2945], ["S", "2i", 0.4428, 0.763, 0.5435]], "relaxed_in": "r²SCAN+rVV10", "starting_structure": "a measured one from the Crystallography Open Database"}, "ground_state": {"method": "r²SCAN+rVV10", "program": "our DFT code", "energy_above_hull_meV_per_atom": 222, "magnetic_order": "none"}, "notes_on_the_results": {"notes": ["Charges from +3 to −1 were calculated, in a supercell of 140 atoms whose images lie 10.7 Å apart. There, at one mean-value k-point, away from Γ, VASP relaxed five defect structures with PBEsol, and then, with r²SCAN+rVV10, the best at each charge that the defect held. A relaxation stops, often at its first step in the second functional, once it is predicted to gain under 4 meV more in the first or 8 meV in the second, and that gain is counted. One that runs out of steps may have up to 50 meV left. The size correction (after Kumagai and Oba) uses a static permittivity of 4.4 to 5.7 by axis. Of the ten sites that H has, only three were calculated.", "The band edges are HSE06's, by our DFT code, 3.3 eV apart. Aligned by the mean electrostatic potential, HSE06's valence-band top lies 0.60 eV below r²SCAN+rVV10's, and its conduction-band bottom 0.34 eV above r²SCAN+rVV10's, whose gap is 2.39 eV with the supercell's settings. Unless it is said below, a deep level stays put while those edges move, so its depth changes by that edge's shift.", "The defect's levels aren't settled, since at a charge of +3 and −1 a run didn't finish or didn't settle, and at a charge of +1 the whole cell rearranged.", "These further numbers aren't settled. A state at a charge of +1 isn't counted, since the whole cell rearranged. r²SCAN+rVV10 has only that state, and so no level. The formation energy in mid-gap is then 1.75 eV, under the conditions of growth that favour the defect most.", "The remaining notes are on the crystal's structure and ground state.", "Its volume ends 5% smaller than in the measured structure from which it began. The calculation leaves out thermal and zero-point expansion."], "on_the_method": {"known_error": "This sort of defect wasn't checked systematically, but donors' levels deeper than 0.1 eV were 0.4 eV from measured ones on average, and anion vacancies' 0.6 eV; formation energies were 0.5 eV off for Schottky and Frenkel pairs, nearly all in halides, and a like calculation of neutral oxygen vacancies was 0.8 eV off."}}, "run_times": {"this_property": ["Our DFT code, r²SCAN single point, 2 runs (70 atoms): 11 s (18 k-points) and 22 s (60 k-points) on 16 vCPUs (AMD EPYC).", "Our DFT code, r²SCAN single point with band energies, 3 runs (70 atoms): from 28 s (18 k-points, bands at 59 k-points) to 33 s (18 k-points, bands at 66 k-points) on 16 vCPUs, summing to 92 s.", "Our DFT code, HSE06 single point with band energies (70 atoms, 18 k-points, bands at 4 k-points): 14 min on 32 vCPUs (Intel Xeon).", "Our DFT code, r²SCAN DFPT Γ-point phonons, permittivity and Born charges with their ground state (70 atoms, 24 k-points, further k-points of its own for the field's response): 13 min on 16 vCPUs (Intel Xeon).", "pydefect, finite-size charge corrections, 2 runs: 3 to 4 s each on 4 vCPUs (AMD EPYC).", "Its runs, timed or not, include those on the perfect crystal, and any on an element, but not those behind its hull of competing phases."]}}